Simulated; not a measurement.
{"formula": "C4H5N9Zn", "space_group": "P2_1/c", "property": "spin–orbit splittings at the band edges", "method": {"name": "r²SCAN with spin–orbit coupling", "program": "dft", "known_error": "In our tests on 11 semiconductors with no atom heavier than tellurium, r²SCAN's split-off energies were typically 5% under the measured ones (in Carrier and Wei, arXiv:cond-mat/0403409), while its gaps are usually too narrow, and its spin splittings have had only one test against measurement (Sakano et al., arXiv:1205.3005)."}, "notes": ["The bands, and so the gap, were made self-consistent with spin–orbit coupling, with no atom moved.", "The crystal has an inversion, which with time reversal keeps every level twofold, so no band's spins are split.", "Coordinates of k are in the reciprocal axes of the conventional cell.", "The remaining notes are on the crystal's structure and ground state.", "The gap in r²SCAN+rVV10 is typically 20 to 30% too narrow, by our tests."], "values": {"r²SCAN_gap_without_the_coupling_eV": 4.33, "r²SCAN_gap_with_the_coupling_eV": 4.33, "valence_top_at": "zone-boundary point k = (0.5, 0, 0)", "conduction_bottom_at": "Γ", "valence_spin_splitting_meV": 0, "valence_spin_splitting_coefficient_α_eV_Å": 0, "conduction_spin_splitting_meV": 0, "conduction_spin_splitting_coefficient_α_eV_Å": 0}, "structure": {"cell": {"a": 7.669, "b": 13.681, "c": 10.192, "beta": 129.6}, "sites": [["Zn", "4e", 0.0185, 0.1363, 0.4586], ["C", "4e", 0.016, 0.7462, 0.7954], ["C", "4e", 0.2111, 0.6958, 0.8259], ["C", "4e", 0.4375, 0.571, 0.3167], ["C", "4e", 0.4578, 0.6633, 0.4025], ["N", "4e", 0.0784, 0.2287, 0.634], ["N", "4e", 0.0969, 0.1818, 0.3172], ["N", "4e", 0.246, 0.5472, 0.1635], ["N", "4e", 0.2548, 0.2085, 0.2075], ["N", "4e", 0.2819, 0.0418, 0.6305], ["N", "4e", 0.2647, 0.1548, 0.316], ["N", "4e", 0.3088, 0.7383, 0.2748], ["N", "4e", 0.4104, 0.5002, 0.6224], ["N", "4e", 0.4871, 0.0699, 0.7587], ["H", "4e", 0.1506, 0.6304, 0.7458], ["H", "4e", 0.3324, 0.671, 0.9583], ["H", "4e", 0.3954, 0.721, 0.7493], ["H", "4e", 0.3651, 0.1854, 0.0093], ["H", "4e", 0.4034, 0.6481, 0.477]], "relaxed_in": "r²SCAN+rVV10", "starting_structure": "a measured one from the Crystallography Open Database"}, "ground_state": {"method": "r²SCAN+rVV10", "program": "dft", "energy_above_hull_meV_per_atom": 242, "magnetic_order": "none"}, "notes_on_the_results": {"notes": ["Without the coupling, neither edge is a threefold level that lies clear of the other bands, so no split-off energy is given.", "The remaining notes are on the crystal's structure and ground state.", "Its volume ends 7% smaller than in the measured structure from which it began. The calculation leaves out thermal and zero-point expansion."]}, "run_times": {"this_property": ["r²SCAN single point, 2 runs (76 atoms): 13 s (12 k-points) and 20 s (48 k-points) on 16 vCPUs (AMD EPYC).", "r²SCAN single point with band energies, 2 runs (76 atoms, 12 k-points): 16 s (bands at 14 k-points) and 40 s (bands at 74 k-points) on 16 vCPUs (AMD EPYC).", "r²SCAN+SOC single point with band energies (76 atoms, 12 k-points, with a search for the band edges over many further k-points): 44 s on 16 vCPUs (AMD EPYC).", "Together these used 35 vCPU-minutes."]}}